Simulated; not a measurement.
{"formula": "Na2Mn(NH2)4", "space_group": "P2_1/c", "property": "altermagnetism and spin splitting", "method": {"name": "r²SCAN", "program": "dft", "known_error": "Its classing of a given order agreed with a second analysis for all 137 antiferromagnets in our tests, so it is as sure as the calculated order and structure."}, "notes": ["The remaining notes are on the crystal's structure and ground state.", "r²SCAN can choose the wrong magnetic order, or give one to a crystal that really has none."], "caution": "The crystal's structure or ground state is in some doubt; see the notes after the results.", "structure": {"cell": {"a": 6.129, "b": 14.361, "c": 7.05, "beta": 115.91}, "sites": [["Na", "4e", 0.2183, 0.1488, 0.3626], ["Na", "4e", 0.2499, 0.5591, 0.0367], ["Mn", "4e", 0.261, 0.1165, 0.8386], ["N", "4e", 0.0065, 0.2126, 0.6437], ["N", "4e", 0.0695, 0.513, 0.2849], ["N", "4e", 0.4604, 0.16, 0.1532], ["N", "4e", 0.5048, 0.0861, 0.7021], ["H", "4e", -0.0025, 0.7483, 0.9827], ["H", "4e", 0.0525, 0.4967, 0.6544], ["H", "4e", 0.1654, 0.7191, 0.871], ["H", "4e", 0.1902, 0.5578, 0.3918], ["H", "4e", 0.3653, 0.6695, 0.3251], ["H", "4e", 0.3606, 0.6347, 0.7368], ["H", "4e", 0.417, 0.225, 0.1847], ["H", "4e", 0.4098, 0.5271, 0.7199]], "relaxed_in": "r²SCAN", "starting_structure": "a calculated one from the Materials Project"}, "values": {"is_altermagnet": false, "largest_spin_moment_within_a_sphere_μB": 3.97, "best_other_order_less_best_altermagnet_meV_per_magnetic_atom": -2.5}, "ground_state": {"method": "r²SCAN", "program": "dft", "energy_above_hull_meV_per_atom": 8, "magnetic_order": "antiferromagnetic"}, "notes_on_the_results": {"notes": ["In the calculated order, spins are opposed in all of the Mn–Mn pairs at 4.37 Å and in all at 5.21 Å. The real crystal's pattern can be another.", "It isn't an altermagnet, since an inversion takes one spin's atoms to the other's, which makes the two spins' bands the same at every k-point. Of the orders that were searched, the best altermagnet lies 2.5 meV per Mn higher. That compares the best order of each sort on the structure and k-points of the search's rougher runs, and so leaves out what each gains by relaxing.", "The remaining notes are on the crystal's structure and ground state.", "Without a U, the gap in r²SCAN of a compound with moments on an open d shell can be several times too narrow."]}}